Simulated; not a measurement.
{"formula": "La3Pt3Al8", "space_group": "C2/m", "property": "Bader charges", "method": {"name": "r²SCAN, with Bader's analysis of the density", "program": "our DFT code", "known_error": "In our tests on over 100 crystals, our DFT code's and VASP's mean charges of an element differed by 0.01 e in the median, and by about 0.3 e at most, in perchlorates, where our DFT code's match a calculation with all the electrons."}, "notes": ["Sites are numbered by element in the order of the structure's list, and are given only where an element's atoms differ by 0.05 e or more.", "A Bader charge is not an oxidation state: in a salt it's usually smaller, and in an alloy it also counts how the atoms share the space.", "Our own script averages the atoms' charges, and gives any maximum of the density on a bond between two like atoms of a non-metal or metalloid to those atoms.", "Electrons between the atoms, as in an electride, count as an atom's unless the density has a maximum there.", "The values leave out spin–orbit coupling."], "structure": {"cell": {"a": 16.174, "b": 4.522, "c": 9.097, "beta": 123.71}, "sites": [["La", "2a", 0, 0, 0], ["La", "4i", 0.2855, 0, 0.302], ["Pt", "2c", 0, 0, 0.5], ["Pt", "4i", 0.3504, 0, 0.9996], ["Al", "4i", 0.1303, 0, 0.4229], ["Al", "4i", 0.1545, 0, 0.8692], ["Al", "4i", 0.3489, 0, 0.7165], ["Al", "4i", 0.4913, 0, 0.324]], "relaxed_in": "r²SCAN", "starting_structure": "a calculated one from the Alexandria database"}, "values": {"mean_charges_e": {"La": 1.32, "Pt": -3.32, "Al": 0.75}, "charges_of_unlike_sites_e": {"La1": 1.48, "La2": 1.24, "Pt1": -3.5, "Pt2": -3.23, "Al1": 0.1, "Al2": 1.47, "Al3": 0.11, "Al4": 1.32}, "mean_basin_volumes_Å3": {"La": 21.5, "Pt": 34.4, "Al": 13.6}}, "ground_state": {"method": "r²SCAN", "program": "our DFT code", "energy_above_hull_meV_per_atom": 90, "magnetic_order": "none"}, "run_times": {"this_property": ["Our DFT code, r²SCAN single point with Bader charges (14 atoms, 324 k-points): 20 s on 16 vCPUs (AMD EPYC)."]}}